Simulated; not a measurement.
{"material": "TaPd₂ on AlN(10-10)", "family": "contacts to nitride semiconductors", "design": {"semiconductor": "AlN", "face": "(10-10)", "contact": "TaPd2"}, "name": "TaPd₂ on AlN(10-10)", "semiconductor": "AlN", "semiconductor_face": "(10-10)", "contact": "TaPd2", "contact_structure": "relaxed from COD 1523675", "contact_space_group": "Immm", "spin": "none, so any magnetic order is left out", "terminating_element": null, "segregated_element": null, "method": "Periodic cells of alternating semiconductor and contact, each with two interfaces and its own orientation of the contact, which takes the strain. The learned potential PET-MAD chose each cell's endings and arrangement. Our DFT code then relaxed all but the semiconductor's middle in r²SCAN (PAW, 480 eV). A barrier joins r²SCAN's Fermi level to the bulk's HSE06 band edges through the electrostatic potential in that middle, with spin–orbit coupling in the valence edge. It and the interface energy are means of the cell's two interfaces. The interface energy is against the bulk semiconductor and the strained contact, whose strain energy is the learned potential's, at the chemical potentials given, which are in the middle of any range that is left free, and against the pure element for any added atoms. That with no reservoir has each cell at the potentials that favour it least, of those that the two crystals allow. A relaxation has settled once its forces are under 0.12 eV/Å and the next step promises under 0.03 eV, or once they are under 0.35 eV/Å and two steps have gained under 0.03 eV.", "check_against_measurements": {"summary": "This method failed its comparison with measurements on such contacts. Against published electron barriers of 13 contacts on GaN and AlN, it was 1.16 eV off (root mean square), though studies of n-type and p-type layers differ by more than that among themselves. Within one study, the difference between two contacts was 1.00 eV off, which is worse than the 0.42 eV of predicting none. AlGaN₂, BN, most compounds and interface energies are unchecked. That comparison came before the search was made to favour stoichiometric faces, and a rerun of most of its cases was still worse than predicting none. The calculated gaps of GaN and AlN are 3.15 and 5.61 eV, against a measured 3.43 (Liu et al., MRS Proceedings) and 6.02 (Physical Review B 82, 075208, 2010). So these values are this method's, and aren't known to be a real contact's.", "properties": {}}, "notes": ["with one cell, the barrier is that of the arrangement found, and another search could give a different one", "every interface is clean and at 0 K; the search lets the outer 3 to 4 Å of each crystal mix, which for a reactive metal can take up most or all of the contact, as that may be only 11 Å thick", "the search is short and can miss the lowest arrangement, and the barriers have no image lowering or band bending", "the k-mesh is shifted to leave out the zone's centre, so states at a band's very edge aren't sampled; a negative barrier means that the Fermi level lies in the band, and its size is rough", "VASP supplied the band edges' small steps from the k-mesh to the true extrema, and the spin–orbit shift", "in choosing the cells, any more or less N than a stoichiometric face has was priced at whichever end of the semiconductor's range of chemical potentials favours it least"], "electron_barrier_eV": 2.9, "hole_barrier_eV": 2.71, "hse06_band_gap_eV": 5.61, "interface_energy_J_per_m2": 2.52, "interface_energy_with_no_reservoir_J_per_m2": 2.66, "values_are": "means over the cells", "cells_without_a_result": 0, "barrier_standard_error_eV": 0.27, "barrier_standard_error_is": "from the 0.27 eV by which such a contact's cells usually scatter", "chemical_potentials_against_the_elements_eV": {"Al": -1.63, "N": -1.63, "Ta": -0.7, "Pd": -0.35}, "cells": [{"contact_face": "(011)", "contact_strains_percent": [-1.5, -6.1], "area_angstrom2": 61.8, "formula": "Al72N72Pd41Ta19", "electron_barrier_eV": 2.9, "hole_barrier_eV": 2.71, "interface_energy_J_per_m2": 2.52, "k_mesh": [4, 4, 1], "largest_force_eV_per_angstrom": 0.111, "relaxation_settled": true, "thickest_mixed_layer_angstrom": 0.0, "contact_atoms": 60, "contact_atoms_over_3.6_angstrom_from_the_semiconductors": 45, "structure_from_the_learned_potential": {"lattice_angstrom": [[-6.212, 0.0, 0.0], [-3.106, -9.947, 0.0], [-1.273, -3.649, 39.879]], "species": ["Pd", "Pd", "Pd", "Pd", "Pd", "Pd", "Pd", "Pd", "Ta", "Pd", "Ta", "Pd", "Ta", "Al", "Al", "N", "N", "Al", "Al", "N", "N", "N", "N", "Al", "Al", "Al", "Al", "N", "N", "N", "N", "Al", "N", "Al", "Al", "N", "Al", "N", "N", "N", "N", "Al", "Al", "Al", "Al", "Al", "N", "Al", "N", "Al", "N", "Al", "N", "Al", "N", "Al", "N", "Al", "N", "Al", "N", "Al", "N", "Al", "N", "Al", "N", "Al", "N", "Al", "N", "Al", "N", "Al", "N", "Al", "N", "Al", "N", "Al", "N", "Al", "N", "Al", "N", "Al", "N", "Al", "N", "Al", "N", "Al", "N", "Al", "N", "Al", "N", "Al", "N", "Al", "N", "Al", "N", "Al", "N", "Al", "N", "Al", "N", "Al", "N", "Al", "N", "Al", "N", "Al", "N", "Al", "N", "Al", "N", "Al", "N", "Al", "N", "Al", "Al", "Al", "Al", "N", "N", "N", "N", "N", "N", "Al", "N", "Al", "Al", "Al", "N", "Al", "N", "Al", "Al", "N", "N", "Al", "N", "N", "N", "N", "Al", "Al", "Al", "Al", "N", "Pd", "Ta", "Pd", "Pd", "Pd", "Pd", "Pd", "Pd", "Pd", "Pd", "Pd", "Pd", "Ta", "Ta", "Ta", "Ta", "Ta", "Pd", "Pd", "Pd", "Pd", "Pd", "Pd", "Pd", "Pd", "Pd", "Pd", "Ta", "Ta", "Ta", "Ta", "Ta", "Pd", "Pd", "Pd", "Pd", "Pd", "Pd", "Pd", "Pd", "Pd", "Pd", "Ta", "Ta", "Ta", "Ta", "Ta"], "cartesian_positions_angstrom": [[-2.186, -5.828, -15.351], [-2.804, -0.02, -15.312], [-6.508, -3.85, -15.364], [-4.632, -2.005, -15.284], [-4.092, -7.818, -15.256], [-8.07, -9.538, -13.73], [-4.332, -4.661, -13.784], [-6.475, -7.085, -13.619], [-6.412, -1.974, -13.24], [-4.513, -9.496, -13.225], [-2.978, -2.09, -13.207], [-1.641, -4.385, -13.212], [-2.808, -7.108, -13.138], [-6.19, -9.832, -11.274], [-6.254, -5.007, -11.262], [-6.202, -1.869, -11.239], [-3.132, -1.847, -11.231], [-3.101, -4.909, -11.219], [-3.098, -9.87, -11.197], [-6.215, -6.857, -11.206], [-3.084, -6.849, -11.186], [-4.684, -4.364, -10.371], [-7.742, -9.335, -10.324], [-1.553, -2.482, -10.33], [-4.673, -2.479, -10.328], [-4.688, -7.436, -10.333], [-7.71, -7.438, -10.286], [-4.656, -9.328, -10.278], [-1.559, -4.36, -10.268], [-4.663, -1.892, -8.552], [-1.556, -1.887, -8.551], [-4.668, -4.966, -8.52], [-4.657, -6.856, -8.538], [-4.652, 0.008, -8.505], [-1.554, 0.008, -8.491], [-7.764, -6.866, -8.511], [-7.766, -4.972, -8.481], [-3.118, -4.371, -7.631], [-3.101, -9.351, -7.627], [-6.21, -4.37, -7.626], [-6.212, -9.348, -7.621], [-3.108, -2.477, -7.626], [-6.215, -2.475, -7.623], [-3.11, -7.45, -7.617], [-6.205, -7.448, -7.612], [-3.109, -4.96, -5.822], [-3.107, -6.858, -5.836], [-6.209, -4.959, -5.819], [-6.21, -6.857, -5.833], [-3.104, -9.933, -5.82], [-6.212, -1.885, -5.842], [-6.212, -9.934, -5.817], [-3.106, -1.886, -5.843], [-4.659, -7.446, -4.931], [-4.659, -9.345, -4.931], [-7.765, -7.446, -4.931], [-7.765, -9.345, -4.931], [-1.553, -2.472, -4.931], [-1.553, -4.371, -4.931], [-4.659, -2.472, -4.931], [-4.659, -4.371, -4.931], [-1.553, -4.959, -3.138], [-7.765, -6.858, -3.138], [-4.659, -4.959, -3.138], [-4.659, -6.858, -3.138], [-7.765, -9.932, -3.138], [-4.659, -1.885, -3.138], [-4.659, -9.932, -3.138], [-1.553, -1.885, -3.138], [-3.106, -7.446, -2.242], [-3.106, -9.345, -2.242], [-6.212, -7.446, -2.242], [-6.212, -9.345, -2.242], [-6.212, -2.472, -2.242], [-6.212, -4.371, -2.242], [-3.106, -2.472, -2.242], [-3.106, -4.371, -2.242], [-6.212, -4.959, -0.448], [-6.212, -6.858, -0.448], [-3.106, -4.959, -0.448], [-3.106, -6.858, -0.448], [-6.212, -9.932, -0.448], [-3.106, -1.885, -0.448], [-3.106, -9.932, -0.448], [-6.212, -1.885, -0.448], [-7.765, -7.446, 0.448], [-7.765, -9.345, 0.448], [-4.659, -7.446, 0.448], [-4.659, -9.345, 0.448], [-4.659, -2.472, 0.448], [-4.659, -4.371, 0.448], [-1.553, -2.472, 0.448], [-1.553, -4.371, 0.448], [-4.659, -4.959, 2.242], [-4.659, -6.858, 2.242], [-1.553, -4.959, 2.242], [-7.765, -6.858, 2.242], [-4.659, -9.932, 2.242], [-1.553, -1.885, 2.242], [-7.765, -9.932, 2.242], [-4.659, -1.885, 2.242], [-6.212, -7.446, 3.138], [-6.212, -9.345, 3.138], [-3.106, -7.446, 3.138], [-3.106, -9.345, 3.138], [-3.106, -2.472, 3.138], [-3.106, -4.371, 3.138], [-6.212, -2.472, 3.138], [-6.212, -4.371, 3.138], [-3.106, -4.959, 4.931], [-3.106, -6.858, 4.931], [-6.212, -4.959, 4.931], [-6.212, -6.858, 4.931], [-3.106, -9.932, 4.931], [-6.212, -1.885, 4.931], [-6.212, -9.932, 4.931], [-3.106, -1.885, 4.931], [-4.655, -7.447, 5.816], [-4.651, -9.348, 5.839], [-7.769, -7.443, 5.82], [-7.772, -9.344, 5.834], [-1.55, -2.473, 5.83], [-1.553, -4.37, 5.832], [-4.661, -2.474, 5.827], [-4.661, -4.369, 5.825], [-4.675, 0.012, 7.608], [-4.667, -4.96, 7.604], [-1.525, 0.011, 7.617], [-7.764, -4.956, 7.618], [-4.649, -6.865, 7.616], [-7.777, -6.861, 7.625], [-4.66, -1.88, 7.647], [-1.546, -1.882, 7.655], [-6.209, -9.331, 8.455], [-3.12, -4.39, 8.496], [-6.209, -7.433, 8.473], [-6.207, -4.353, 8.508], [-3.105, -2.509, 8.505], [-3.11, -7.461, 8.522], [-6.205, -2.464, 8.554], [-3.094, -9.364, 8.601], [-3.117, -0.013, 10.15], [-6.211, -6.833, 10.255], [-3.135, -4.972, 10.291], [-6.206, -4.948, 10.307], [-3.111, -1.871, 10.335], [-3.128, -6.9, 10.356], [-6.171, 0.05, 10.441], [-6.188, -1.841, 10.459], [-1.564, -4.332, 11.035], [-4.669, -4.409, 11.18], [-4.737, -9.294, 11.221], [-7.726, -7.381, 11.22], [-4.628, -2.586, 11.224], [-4.716, -7.315, 11.252], [-1.565, -2.509, 11.259], [-7.619, -9.311, 11.29], [-2.046, -5.436, 12.738], [-5.989, -9.423, 12.796], [-4.614, -5.044, 13.534], [-6.37, -7.063, 13.555], [-2.862, -2.963, 13.543], [-0.94, -1.129, 13.583], [-8.419, -9.06, 13.671], [-5.241, -2.663, 14.841], [-4.641, -8.657, 14.947], [-2.762, -6.682, 14.925], [-7.08, -4.61, 14.907], [-3.433, -0.73, 14.956], [-3.403, -4.262, 16.021], [-5.251, -6.228, 16.058], [-1.529, -2.27, 16.074], [-7.142, -8.246, 16.095], [-5.88, -0.298, 16.157], [-4.02, -1.923, 17.358], [-5.867, -3.872, 17.296], [-7.736, -5.868, 17.296], [-3.394, -7.868, 17.344], [-5.272, -9.87, 17.346], [-2.158, -3.506, 18.524], [-4.017, -5.474, 18.497], [-5.888, -7.478, 18.516], [-7.755, -9.479, 18.554], [-6.518, -1.53, 18.567], [-4.028, -9.106, 19.752], [-2.786, -1.16, 19.774], [-4.652, -3.135, 19.773], [-6.507, -5.099, 19.711], [-8.367, -7.087, 19.719], [-5.262, -0.773, 21.004], [-7.124, -2.758, 21.02], [-2.771, -4.722, 20.971], [-4.632, -6.707, 20.925], [-6.501, -8.72, 20.953], [-3.417, -2.377, 22.21], [-5.282, -4.356, 22.186], [-7.129, -6.318, 22.122], [-8.991, -8.318, 22.119], [-1.545, -0.391, 22.189], [-5.282, -7.948, 23.322], [-4.043, 0.008, 23.438], [-5.869, -1.971, 23.519], [-1.509, -3.959, 23.498], [-3.366, -5.957, 23.351]]}, "structure_relaxed_in_r2scan": {"lattice_angstrom": [[-6.212, 0.0, 0.0], [-3.106, -9.947, 0.0], [-1.329, -3.644, 39.895]], "species": ["Pd", "Pd", "Pd", "Pd", "Pd", "Pd", "Pd", "Pd", "Ta", "Pd", "Ta", "Pd", "Ta", "Al", "Al", "N", "N", "Al", "Al", "N", "N", "N", "N", "Al", "Al", "Al", "Al", "N", "N", "N", "N", "Al", "N", "Al", "Al", "N", "Al", "N", "N", "N", "N", "Al", "Al", "Al", "Al", "Al", "N", "Al", "N", "Al", "N", "Al", "N", "Al", "N", "Al", "N", "Al", "N", "Al", "N", "Al", "N", "Al", "N", "Al", "N", "Al", "N", "Al", "N", "Al", "N", "Al", "N", "Al", "N", "Al", "N", "Al", "N", "Al", "N", "Al", "N", "Al", "N", "Al", "N", "Al", "N", "Al", "N", "Al", "N", "Al", "N", "Al", "N", "Al", "N", "Al", "N", "Al", "N", "Al", "N", "Al", "N", "Al", "N", "Al", "N", "Al", "N", "Al", "N", "Al", "N", "Al", "N", "Al", "N", "Al", "N", "Al", "Al", "Al", "Al", "N", "N", "N", "N", "N", "N", "Al", "N", "Al", "Al", "Al", "N", "Al", "N", "Al", "Al", "N", "N", "Al", "N", "N", "N", "N", "Al", "Al", "Al", "Al", "N", "Pd", "Ta", "Pd", "Pd", "Pd", "Pd", "Pd", "Pd", "Pd", "Pd", "Pd", "Pd", "Ta", "Ta", "Ta", "Ta", "Ta", "Pd", "Pd", "Pd", "Pd", "Pd", "Pd", "Pd", "Pd", "Pd", "Pd", "Ta", "Ta", "Ta", "Ta", "Ta", "Pd", "Pd", "Pd", "Pd", "Pd", "Pd", "Pd", "Pd", "Pd", "Pd", "Ta", "Ta", "Ta", "Ta", "Ta"], "cartesian_positions_angstrom": [[-2.162, -5.791, -15.388], [-2.815, 0.054, -15.322], [-6.492, -3.817, -15.36], [-4.621, -1.997, -15.254], [-4.076, -7.754, -15.255], [-8.086, -9.479, -13.776], [-4.336, -4.77, -13.843], [-6.47, -7.055, -13.664], [-6.43, -1.958, -13.244], [-4.506, -9.494, -13.261], [-2.946, -2.033, -13.223], [-1.663, -4.381, -13.242], [-2.812, -7.063, -13.145], [-6.16, -9.827, -11.286], [-6.273, -4.995, -11.289], [-6.206, -1.865, -11.24], [-3.126, -1.844, -11.23], [-3.098, -4.888, -11.237], [-3.106, -9.86, -11.226], [-6.218, -6.84, -11.176], [-3.087, -6.838, -11.186], [-4.689, -4.358, -10.362], [-7.738, -9.331, -10.326], [-1.555, -2.479, -10.337], [-4.672, -2.476, -10.348], [-4.688, -7.428, -10.339], [-7.714, -7.438, -10.301], [-4.644, -9.313, -10.254], [-1.565, -4.35, -10.25], [-4.662, -1.888, -8.549], [-1.554, -1.88, -8.538], [-4.67, -4.958, -8.544], [-4.655, -6.849, -8.524], [-4.649, 0.014, -8.532], [-1.551, 0.015, -8.5], [-7.768, -6.863, -8.502], [-7.768, -4.968, -8.495], [-3.12, -4.37, -7.624], [-3.095, -9.349, -7.619], [-6.209, -4.369, -7.618], [-6.213, -9.346, -7.614], [-3.108, -2.475, -7.636], [-6.214, -2.473, -7.634], [-3.11, -7.448, -7.624], [-6.206, -7.445, -7.623], [-3.11, -4.96, -5.833], [-3.107, -6.858, -5.826], [-6.209, -4.959, -5.83], [-6.21, -6.858, -5.826], [-3.103, -9.933, -5.83], [-6.211, -1.885, -5.834], [-6.213, -9.934, -5.828], [-3.107, -1.886, -5.835], [-4.659, -7.446, -4.931], [-4.659, -9.345, -4.931], [-7.765, -7.446, -4.931], [-7.765, -9.345, -4.931], [-1.553, -2.472, -4.931], [-1.553, -4.371, -4.931], [-4.659, -2.472, -4.931], [-4.659, -4.371, -4.931], [-1.553, -4.959, -3.138], [-7.765, -6.858, -3.138], [-4.659, -4.959, -3.138], [-4.659, -6.858, -3.138], [-7.765, -9.932, -3.138], [-4.659, -1.885, -3.138], [-4.659, -9.932, -3.138], [-1.553, -1.885, -3.138], [-3.106, -7.446, -2.242], [-3.106, -9.345, -2.242], [-6.212, -7.446, -2.242], [-6.212, -9.345, -2.242], [-6.212, -2.472, -2.242], [-6.212, -4.371, -2.242], [-3.106, -2.472, -2.242], [-3.106, -4.371, -2.242], [-6.212, -4.959, -0.448], [-6.212, -6.858, -0.448], [-3.106, -4.959, -0.448], [-3.106, -6.858, -0.448], [-6.212, -9.932, -0.448], [-3.106, -1.885, -0.448], [-3.106, -9.932, -0.448], [-6.212, -1.885, -0.448], [-7.765, -7.446, 0.448], [-7.765, -9.345, 0.448], [-4.659, -7.446, 0.448], [-4.659, -9.345, 0.448], [-4.659, -2.472, 0.448], [-4.659, -4.371, 0.448], [-1.553, -2.472, 0.448], [-1.553, -4.371, 0.448], [-4.659, -4.959, 2.242], [-4.659, -6.858, 2.242], [-1.553, -4.959, 2.242], [-7.765, -6.858, 2.242], [-4.659, -9.932, 2.242], [-1.553, -1.885, 2.242], [-7.765, -9.932, 2.242], [-4.659, -1.885, 2.242], [-6.212, -7.446, 3.138], [-6.212, -9.345, 3.138], [-3.106, -7.446, 3.138], [-3.106, -9.345, 3.138], [-3.106, -2.472, 3.138], [-3.106, -4.371, 3.138], [-6.212, -2.472, 3.138], [-6.212, -4.371, 3.138], [-3.106, -4.959, 4.931], [-3.106, -6.858, 4.931], [-6.212, -4.959, 4.931], [-6.212, -6.858, 4.931], [-3.106, -9.932, 4.931], [-6.212, -1.885, 4.931], [-6.212, -9.932, 4.931], [-3.106, -1.885, 4.931], [-4.655, -7.45, 5.827], [-4.65, -9.35, 5.832], [-7.769, -7.445, 5.831], [-7.771, -9.346, 5.828], [-1.549, -2.475, 5.842], [-1.553, -4.372, 5.823], [-4.661, -2.476, 5.838], [-4.66, -4.372, 5.814], [-4.673, 0.006, 7.617], [-4.665, -4.963, 7.605], [-1.524, 0.005, 7.626], [-7.764, -4.958, 7.623], [-4.649, -6.867, 7.613], [-7.779, -6.864, 7.622], [-4.657, -1.886, 7.64], [-1.54, -1.889, 7.651], [-6.206, -9.334, 8.447], [-3.12, -4.392, 8.48], [-6.211, -7.437, 8.489], [-6.203, -4.357, 8.487], [-3.102, -2.51, 8.526], [-3.112, -7.466, 8.542], [-6.199, -2.468, 8.58], [-3.092, -9.368, 8.588], [-3.119, -0.01, 10.163], [-6.22, -6.833, 10.247], [-3.134, -4.976, 10.291], [-6.208, -4.952, 10.299], [-3.105, -1.869, 10.32], [-3.13, -6.902, 10.352], [-6.161, 0.047, 10.456], [-6.169, -1.85, 10.444], [-1.563, -4.313, 10.978], [-4.669, -4.416, 11.149], [-4.734, -9.29, 11.204], [-7.727, -7.368, 11.258], [-4.606, -2.589, 11.268], [-4.724, -7.308, 11.262], [-1.555, -2.499, 11.286], [-7.619, -9.297, 11.257], [-1.998, -5.335, 12.742], [-5.97, -9.439, 12.799], [-4.608, -5.023, 13.508], [-6.372, -7.05, 13.524], [-2.946, -2.88, 13.428], [-0.962, -1.138, 13.629], [-8.38, -9.145, 13.678], [-5.226, -2.629, 14.848], [-4.608, -8.647, 14.915], [-2.72, -6.691, 14.848], [-7.039, -4.586, 14.903], [-3.392, -0.73, 14.975], [-3.391, -4.266, 15.97], [-5.226, -6.212, 16.067], [-1.514, -2.248, 16.099], [-7.117, -8.223, 16.052], [-5.843, -0.273, 16.179], [-4.032, -1.928, 17.358], [-5.882, -3.865, 17.306], [-7.754, -5.844, 17.265], [-3.396, -7.833, 17.311], [-5.274, -9.857, 17.342], [-2.152, -3.492, 18.532], [-4.012, -5.449, 18.499], [-5.887, -7.448, 18.508], [-7.752, -9.463, 18.55], [-6.511, -1.514, 18.578], [-4.044, -9.067, 19.751], [-2.79, -1.135, 19.756], [-4.662, -3.106, 19.818], [-6.52, -5.076, 19.712], [-8.388, -7.065, 19.706], [-5.292, -0.731, 21.004], [-7.164, -2.735, 21.012], [-2.817, -4.703, 20.977], [-4.678, -6.68, 20.925], [-6.537, -8.681, 20.943], [-3.426, -2.339, 22.225], [-5.308, -4.328, 22.225], [-7.156, -6.284, 22.136], [-9.013, -8.263, 22.13], [-1.572, -0.346, 22.178], [-5.313, -7.904, 23.28], [-4.089, 0.041, 23.45], [-5.929, -1.92, 23.515], [-1.543, -3.928, 23.472], [-3.406, -5.888, 23.446]]}}], "notes_on_the_results": {"notes": ["the search could add or remove atoms at the chemical potentials given, as if from a reservoir, and the interface energy includes what that gained; had the two crystals been their only source, with pure elements left over, the same cells would give 2.66 J/m², or less if those elements reacted in turn"]}, "run_times": ["structure search with the learned potential PET-MAD (204 atoms): 878 s on 16 vCPUs (AMD EPYC).", "r²SCAN relaxation in our DFT code (204 atoms): 291 s on 16 vCPUs (AMD EPYC).", "r²SCAN single point in our DFT code (204 atoms): 2,136 s on 16 vCPUs (Intel Xeon)."]}